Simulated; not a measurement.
{"formula": "Fr2Cu2HfSe4", "space_group": "C222", "property": "spin–orbit splittings at the band edges", "method": {"name": "r²SCAN with spin–orbit coupling", "program": "dft", "known_error": "In our tests on 11 semiconductors with no atom heavier than tellurium, r²SCAN's split-off energies were typically 5% under the measured ones (in Carrier and Wei, arXiv:cond-mat/0403409), while its gaps are usually too narrow, and its spin splittings have had only one test against measurement (Sakano et al., arXiv:1205.3005)."}, "notes": ["The bands, and so the gap, were made self-consistent with spin–orbit coupling, with no atom moved.", "Coordinates of k are in the reciprocal axes of the conventional cell.", "The remaining notes are on the crystal's structure and ground state.", "Nearly all the compounds of Fr from which the hull is built are copies of like elements' compounds, so a missing competing phase is likelier than usual.", "r²SCAN+rVV10 puts Cu's and Ag's filled d levels too high, so such a compound's gap is typically 0.6 to 1.1 eV too narrow, and can close."], "values": {"r²SCAN_gap_without_the_coupling_eV": 2.08, "r²SCAN_gap_with_the_coupling_eV": 2.05, "valence_top_at": "near k = (0, 0, 0.18)", "conduction_bottom_at": "zone-boundary point k = (0, 1, 0)", "valence_spin_splitting_meV": 41, "conduction_spin_splitting_meV": 0, "conduction_spin_splitting_coefficient_α_eV_Å": 0.1}, "structure": {"cell": {"a": 5.932, "b": 14.67, "c": 5.935}, "sites": [["Fr", "4k", 0.25, 0.25, 0.2579], ["Cu", "2a", 0, 0, 0], ["Cu", "2c", 0.5, 0, 0.5], ["Hf", "2b", 0, 0.5, 0], ["Se", "8l", 0.2511, 0.4071, 0.7499]], "relaxed_in": "r²SCAN+rVV10", "starting_structure": "a guess, made by putting other elements into another crystal's structure, with its cell estimated from like compounds, by learned potentials and a fit to DFT's volumes"}, "ground_state": {"method": "r²SCAN+rVV10", "program": "dft", "energy_above_hull_meV_per_atom": 3, "magnetic_order": "none"}, "notes_on_the_results": {"notes": ["Without the coupling, neither edge is a threefold level that lies clear of the other bands, so no split-off energy is given.", "Spins at the valence edge: the band's two branches lie 41 meV apart. The edge lies 0.187 Å⁻¹ from Γ, where time reversal makes them meet, and 47 meV higher than the band there. That is more than the splitting, so the edge has been moved by something else, and no linear coefficient describes it. Close to Γ the band's branches part by 2αk, with α of 0.27 eV Å along [0 0 1], 0.17 along [1 0 0], and next to nothing at right angles to both, which doesn't count as the edge's.", "Spins at the conduction edge: the band's two branches lie within 1 meV of each other. Near the zone-boundary point k = (0, 1, 0) they part by 2αk, with a linear coefficient α of 0.10 eV Å along [1 0 0] and under 0.05 across it. The spins point towards the point or away from it, in a radial pattern, one way where k lies along [0 0 1] and the other way where it lies across that. Their component along any one axis makes up at most 79% of their squared length, with each direction of k weighted by its splitting squared. Rashba's pattern makes up 0% of the spins' squared length, with the same weights."]}, "run_times": {"this_property": ["r²SCAN single point, 2 runs (9 atoms): 37 s (36 k-points) and 1.8 min (160 k-points) on 4 vCPUs (Intel Xeon).", "r²SCAN single point with band energies, 2 runs (9 atoms, 36 k-points): 53 s (bands at 27 k-points) and 1.7 min (bands at 64 k-points) on 4 vCPUs (Intel Xeon).", "r²SCAN+SOC single point with band energies (9 atoms, 36 k-points, with a search for the band edges over many further k-points): 6.5 min on 16 vCPUs (Intel Xeon).", "Together these used 2.1 vCPU-hours."]}}